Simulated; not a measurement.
{"formula": "SrAlO(BO3)", "space_group": "Pccn", "property": "surface energy and band edges", "of": {"face": "(1 0 0)", "termination": "O, with Sr at 0.49 Å beneath it as cut"}, "method": {"name": "r²SCAN on a slab", "program": "dft"}, "notes": ["The cut breaks 4.8 B–O (1.36 Å) and 4.8 Sr–O (2.53 Å) bonds per nm², for the two new faces together.", "The slab is bare and stoichiometric. A learned potential (PET-OMat) chose its cut and starting positions, from which r²SCAN relaxed it, with its middle held.", "The remaining notes are on the crystal's structure and ground state.", "The gap in r²SCAN is typically 20 to 30% too narrow, by our tests."], "caution": "Some of these results are doubtful; see the notes after them.", "structure": {"cell": {"a": 8.894, "b": 14.256, "c": 5.799}, "sites": [["Sr", "8e", 0.081, 0.1508, 0.2102], ["Al", "8e", 0.2091, 0.5712, 0.6282], ["B", "8e", 0.0977, 0.0873, 0.7136], ["O", "8e", 0.0262, 0.5384, 0.7188], ["O", "8e", 0.1164, 0.1801, 0.7629], ["O", "8e", 0.1965, 0.6244, 0.3571], ["O", "8e", 0.2093, 0.0429, 0.5856]], "relaxed_in": "r²SCAN", "starting_structure": "a calculated one from the Materials Project", "slab": {"atoms": 168, "thickness_A": 26.7, "surface_cell": {"a": 5.8, "b": 14.26, "gamma": 90.0}}}, "values": {"surface_energy_J_per_m2": null, "ionisation_energy_eV": null, "electron_affinity_eV": null}, "ground_state": {"method": "r²SCAN", "program": "dft", "energy_above_hull_meV_per_atom": 70, "magnetic_order": "none"}, "notes_on_the_results": {"notes": ["More than 3.5 Å below the face, neighbouring atoms move 0.8 Å against each other as the slab relaxes, so it may no longer be a piece of this crystal. So its figures are unreliable, and none is given as a value.", "The remaining notes are on the crystal's structure and ground state.", "The crystal's relaxation moved far from the starting structure.", "Another structure of this formula, one from OQMD in space group Pccn too but with its atoms arranged differently, lies 69 meV per atom below the crystal."], "on_the_method": {"known_error": "None applies, since it gives no value."}}, "run_times": {"this_property": ["The learned potential PET-OMat, first guess at the structure, which DFT may not use (56 atoms): 19 s on 4 vCPUs (AMD EPYC).", "The learned potential PET-OMat, screening and relaxations of candidate slabs, 4 runs: from 4.2 min (at most 128 atoms, 1 face) to 25 min (at most 200 atoms, 6 faces) on 16 vCPUs (AMD EPYC), summing to 54 min.", "r²SCAN relaxation in a fixed cell, 8 runs (cell with vacuum): from 18 s (56 atoms, 6 k-points, 5 steps) to 2.6 min (168 atoms, 6 k-points, 13 steps) on 16 vCPUs (AMD EPYC), summing to 7.6 min.", "r²SCAN single point, 13 runs: from 13 s (56 atoms, 24 k-points) to 2.1 min (168 atoms, 8 k-points, cell with vacuum) on 16 vCPUs, summing to 10 min.", "r²SCAN single point (56 atoms, 6 k-points, cell with vacuum): 25 s on 4 vCPUs (AMD EPYC).", "r²SCAN single point with band energies, 5 runs: from 9 s (56 atoms, 18 k-points, bands at 1 k-point) to 4.3 min (168 atoms, 8 k-points, bands at 18 k-points, cell with vacuum) on 16 vCPUs (AMD EPYC), summing to 14 min.", "r²SCAN single point with band energies (56 atoms, 8 k-points, bands at 1 k-point): 22 s on 4 vCPUs (AMD EPYC).", "HSE06 single point with band energies (56 atoms, 8 k-points, bands at 1 k-point): 29 s on 32 vCPUs (AMD EPYC).", "HSE06 single point, 3 runs (cell with vacuum): from 72 s (56 atoms, 6 k-points) to 2.4 min (112 atoms, 3 k-points) on 16 vCPUs (AMD EPYC), summing to 5.9 min.", "Together these used 25 vCPU-hours.", "These runs were for 4 cuts of its faces together."]}}